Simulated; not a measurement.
{"formula": "LuBi3O6", "space_group": "R-3", "property": "vacancy", "of": {"defect": "Bi vacancy", "charge": 0}, "method": {"name": "r²SCAN supercell, relaxed in a fixed cell", "program": "dft", "known_error": "In 25 pure metals the vacancy's energy was 0.3 eV from the measured one on average and up to 1.1 eV off, and five vacancies other than O's in compounds with a gap were 0.2 to 1.1 eV too low; no alloy or metallic compound was checked, and of magnetic compounds only two oxides, whose O vacancies were 0.3 and 0.9 eV too high."}, "notes": ["Only the neutral defect was calculated, though in a crystal with a gap a charged one may cost less.", "The values leave out spin–orbit coupling.", "The remaining notes are on the crystal's structure and ground state.", "With spin–orbit coupling a gap in r²SCAN is usually too narrow, so it needn't be nearer the real one than the gap without."], "values": {"formation_energy_with_its_atom_put_in_its_element_eV": null, "element_as": null, "change_of_net_moment_muB": null}, "structure": {"cell": {"a": 10.336, "c": 10.951}, "sites": [["Lu", "3a", 0, 0, 0], ["Lu", "3b", 0, 0, 0.5], ["Bi", "18f", 0.0494, 0.257, 0.2058], ["O", "18f", 0.021, 0.1737, 0.869], ["O", "18f", 0.0526, 0.202, 0.3921]], "relaxed_in": "r²SCAN", "starting_structure": "a calculated one from the Materials Project"}, "ground_state": {"method": "r²SCAN", "program": "dft", "energy_above_hull_meV_per_atom": 67, "magnetic_order": "none"}, "notes_on_the_results": {"notes": ["Its energy isn't settled. Of the 28 atoms over 5.0 Å away, it moves 3 by more than the 0.5 Å that is allowed. The largest such move is O's 0.63 Å, so the supercell may be too small for it, or the crystal unstable. In a supercell of 60 atoms that repeats every 10.3 Å, the calculation gave 3.81 eV for the vacancy, against rhombohedral Bi (space group R-3m). The vacancy is set against the supercell relaxed without it, which lies 0.10 eV under the undistorted crystal. The cell's net moment changed by 1.00 μB. A lone vacancy's energy in this crystal may be very different, so nothing here counts as a value. A learned potential (PET-OMat) gave DFT its first guess. Eight further starting structures for DFT had a new bond between two of the vacancy's anions, or one anion moved into the empty site. Those gave no clearly lower form.", "The remaining notes are on the crystal's structure and ground state.", "Without spin–orbit coupling, a wide gap in r²SCAN of an oxide of Bi is typically within about 10% of the measured edge of absorption."]}, "run_times": {"this_property": ["The learned potential PET-OMat, relaxations of a supercell with a vacancy (59 atoms, 1 defect position): 1.8 min on 16 vCPUs (AMD EPYC).", "r²SCAN relaxation in a fixed cell, 19 runs (9 k-points): from 57 s (59 atoms, 16 steps) to 2.5 min (59 atoms, 20 steps) on 16 vCPUs, summing to 29 min.", "r²SCAN relaxation in a fixed cell, 2 runs (59 atoms, 9 k-points): 8 s (18 steps) and 10 s (23 steps) on one H100 GPU.", "r²SCAN single point, 9 runs: from 11 s (20 atoms, 27 k-points) to 3.9 min (59 atoms, 9 k-points, spin-polarised) on 4 vCPUs, summing to 19 min.", "r²SCAN single point, 11 runs (59 atoms, 9 k-points, spin-polarised): 24 to 66 s each on 16 vCPUs, summing to 7.3 min.", "r²SCAN single point, 5 runs (59 atoms, 9 k-points, spin-polarised): 5 s each on one H100 GPU, summing to 24 s.", "r²SCAN single point (20 atoms, 54 k-points): 15 s on 4 vCPUs (AMD EPYC).", "Together these used 11 vCPU-hours and 42 s of an H100.", "Its runs, timed or not, include those on the perfect crystal, but not any shared ones behind its element's energy."]}}